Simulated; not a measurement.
{"material": "amorphous SiO₂/largely crystalline HfO₂ with an oxide layer of 75% Mo and 25% Pa", "family": "dipole layers between amorphous silica and largely crystalline hafnia", "design": {"dopant": "Pa", "codopant": "Mo", "share": 75}, "added_cations_1e14_per_cm2": {"Mo": 5.44, "Pa": 1.81}, "method": "Learned potentials made this structure. NEP89 quenched the two films, and PET-MAD relaxed them, and then, with every mass set to 25 u, melted the middle of the stack at 5000 K, held it at 3200 K for 4.5 ps, cooled it to 1400 K in 9 ps and then to 100 K, and relaxed it. r²SCAN at 500 eV (PAW, Γ point, dipole correction) then relaxed it for up to 12 steps, towards 0.12 eV/Å. Atoms tagged 0 stayed where the potentials put them, and those tagged 2 moved as one body. The undoped stacks' and crystalline oxides' values were calculated beforehand in the DFT code, with the same PAW files. A threshold shift is the vacuum step of a blank, which is the same stack with a layer of HfO₂, less this stack's.", "check_against_measurements": "This method missed its check: for six elements, differences between mean shifts were 0.32 V off, where 0.25 was allowed and predicting no change gives 0.44. That supports a large change's direction, and not its size. The other quantities are unchecked. No measured shift was compared for Mo. No measured shift was compared for Pa.", "limits": "There is no silicon channel, gate metal or fixed charge, and the layer was put at the interface by hand. The potentials have no explicit long-range electrostatics. PET-MAD's energies favour large dipoles more than r²SCAN's do, so it probably exaggerates differences between layers. The slab's free faces can set its gap. The melt's height is fixed by an assumed volume for each oxide, which the added thickness mostly repeats.", "note": "This is one small glass. Its step scatters from glass to glass by 0.6 to 1.2 V, depending on the layer, so only the mean of many is a prediction. A state's shares are as the DFT code divides it among the atoms, and another division would give other shares.", "zero_of_the_shifts": "The blank only adds HfO₂ to HfO₂, which should shift nothing, yet its vacuum step lies 0.26 ± 0.05 V from that of the stack with no layer, for an unknown cause. So the zero of these shifts is unsure by about that much, and those from the blank were mostly more negative than the measured ones. This layer's mean shift is negative from the blank and positive from the stack with no layer, so the calculation doesn't show which way it moves a threshold.", "threshold_shift_of_all_cells_V": {"mean": -0.238, "standard_error": 0.08, "cells": 124, "mean_from_the_stack_with_no_layer": 0.026}, "r2SCAN": {"vacuum_step_hafnia_less_silica_eV": -1.397, "slab_gap_eV": 2.492, "highest_filled_state_shares": {"O": 0.95, "Si": 0.0, "Hf": 0.04, "Mo": 0.01, "Pa": 0.0}, "lowest_empty_state_shares": {"O": 0.37, "Si": 0.01, "Hf": 0.03, "Mo": 0.59, "Pa": 0.0}, "threshold_shift_V": -0.278, "largest_force_left_eV_per_angstrom": 0.099, "dopants": {"Mo": {"effective_coordination_number": 4.18, "oxygen_bond_angstrom": 1.801, "share_of_its_oxygens_on_Si": 0.08, "share_of_its_oxygens_on_Hf": 0.69}, "Pa": {"effective_coordination_number": 5.28, "oxygen_bond_angstrom": 2.154, "share_of_its_oxygens_on_Si": 0.33, "share_of_its_oxygens_on_Hf": 0.5}}, "Si_O_Si_bridges": 44, "oxygens_on_one_Si": 7, "O_O_bonds": 0}, "structure_from_the_learned_potentials": {"cell_angstrom": [10.5, 10.5, 31.0], "elements": "O O O Si O O O Si Si Si O O O O Si O O O O O O O O O O Si Si O O O Si Si O Si O O Si O O O Si Si Si O Si O O Si O O O O O O O O Si O Si O O Si Si O Si O Si Si O Si O O O Hf O O Hf O O Hf O O O Hf O O Hf Hf Hf O O Hf Hf O O O Hf Hf O O O O O O O Hf O Hf Hf Hf O O O O O O O Hf O O Hf O O Hf O Hf O O O Hf Hf O Hf O O O O O O O O Hf Hf O O O O O Mo Mo Pa O Mo O O O O O Mo O Mo O O O Pa O O O O O O Mo O O O", "tags": "1001110110101101100000101001101011100010000010100111001000101100001101112212211111121222211122112122221221111212122211112211211111112121122221211111111111111111111111111111111", "positions_angstrom": [[7.472, 9.39, 13.209], [8.244, 7.063, 5.307], [1.873, 1.411, 7.126], [4.518, 4.479, 11.924], [0.448, 1.88, 13.459], [2.539, 6.379, 10.253], [1.326, 9.439, 7.395], [7.115, 6.032, 11.115], [9.684, 2.613, 9.722], [7.905, 9.722, 8.602], [6.595, 1.115, 12.11], [9.821, 8.393, 6.585], [6.484, 7.426, 11.738], [3.673, 4.122, 10.571], [4.308, 3.884, 6.515], [1.459, 0.031, 11.943], [5.612, 2.535, 10.301], [9.495, 9.501, 8.932], [7.973, 9.884, 5.391], [5.726, 4.216, 5.792], [7.394, 2.097, 5.659], [3.8, 10.243, 7.62], [9.218, 0.374, 12.168], [7.485, 3.846, 7.708], [7.314, 5.851, 9.476], [7.238, 3.66, 6.095], [0.405, 1.994, 6.875], [0.303, 2.172, 10.814], [8.606, 5.86, 11.664], [1.698, 5.361, 7.862], [6.685, 7.934, 13.3], [2.68, 9.256, 8.243], [3.709, 5.75, 12.539], [2.84, 9.892, 11.358], [8.354, 1.858, 10.233], [7.784, 0.582, 7.721], [1.443, 4.853, 6.331], [3.001, 4.612, 5.821], [4.629, 2.979, 12.652], [8.394, 4.509, 5.317], [8.338, 4.94, 8.566], [3.43, 1.327, 7.516], [1.965, 6.646, 8.801], [0.536, 7.417, 8.858], [9.038, 9.648, 13.468], [4.382, 4.26, 8.119], [9.37, 4.182, 9.569], [0.031, 8.687, 7.988], [7.431, 8.528, 7.564], [2.52, 9.729, 9.778], [4.063, 0.489, 11.603], [5.307, 8.249, 14.126], [0.649, 3.451, 6.238], [0.347, 5.81, 5.528], [7.322, 9.979, 10.11], [4.195, 2.248, 6.428], [9.213, 5.822, 5.843], [9.158, 5.789, 7.47], [5.145, 1.739, 11.68], [9.852, 1.128, 5.995], [3.049, 8.374, 11.942], [0.342, 1.161, 12.07], [8.248, 0.815, 6.168], [3.086, 7.684, 8.182], [8.273, 8.459, 6.148], [10.147, 2.132, 8.271], [2.613, 6.777, 11.821], [4.429, 3.288, 9.434], [3.798, 1.894, 8.988], [7.796, 0.667, 11.142], [9.995, 8.51, 12.93], [6.043, 4.913, 11.609], [9.149, 1.054, 23.417], [5.226, 9.891, 24.118], [6.186, 9.394, 22.037], [3.952, 2.748, 25.316], [5.425, 6.212, 23.806], [8.238, 1.725, 20.738], [9.548, 7.98, 22.8], [1.553, 4.46, 21.44], [4.352, 5.335, 15.937], [9.798, 6.183, 18.523], [5.465, 2.566, 21.609], [2.845, 7.774, 25.062], [9.541, 3.978, 16.746], [1.057, 4.424, 23.623], [5.319, 2.678, 23.775], [7.779, 1.012, 24.954], [0.388, 6.42, 23.605], [7.451, 0.586, 17.074], [0.571, 8.675, 19.215], [10.141, 1.437, 20.134], [2.605, 4.427, 24.925], [3.406, 9.729, 25.511], [8.914, 3.799, 23.039], [7.203, 6.885, 22.835], [10.487, 2.622, 23.882], [2.358, 0.651, 21.696], [6.024, 8.16, 24.607], [6.874, 5.999, 25.303], [3.811, 4.331, 23.28], [6.34, 4.397, 23.399], [10.253, 3.537, 20.187], [8.739, 9.532, 24.916], [1.151, 8.369, 24.153], [7.159, 9.272, 18.166], [1.209, 2.468, 22.004], [6.376, 0.811, 21.16], [8.603, 4.281, 21.073], [8.0, 7.633, 24.477], [4.964, 6.643, 21.443], [9.148, 2.681, 25.435], [1.18, 9.254, 16.855], [1.474, 2.757, 25.488], [1.576, 6.183, 25.367], [1.129, 0.765, 23.947], [2.192, 9.228, 21.892], [6.638, 7.647, 21.001], [7.331, 5.829, 16.931], [4.856, 5.164, 18.669], [10.236, 9.862, 23.354], [3.879, 7.801, 23.404], [0.032, 10.493, 21.46], [2.128, 7.789, 18.212], [6.163, 0.068, 25.693], [10.316, 2.9, 15.009], [3.76, 7.819, 16.769], [3.331, 4.079, 20.59], [8.176, 8.833, 20.03], [3.153, 7.592, 21.323], [5.463, 6.655, 17.254], [8.158, 6.243, 20.568], [7.911, 4.325, 24.801], [10.289, 5.609, 21.656], [6.442, 0.95, 23.389], [2.087, 6.254, 22.406], [5.979, 2.846, 16.294], [6.673, 2.764, 25.284], [9.304, 6.057, 24.813], [3.829, 0.952, 23.44], [4.03, 6.04, 25.325], [3.883, 0.284, 19.017], [2.704, 1.148, 25.086], [6.014, 0.027, 19.308], [9.926, 6.634, 15.775], [4.215, 10.408, 17.051], [1.678, 3.834, 15.407], [8.281, 2.131, 14.835], [9.115, 5.668, 16.973], [6.83, 1.519, 15.696], [9.914, 7.554, 20.341], [6.225, 8.448, 16.596], [4.496, 9.334, 15.537], [8.971, 8.888, 17.318], [1.151, 6.398, 12.349], [6.798, 4.077, 20.101], [1.886, 6.644, 19.963], [0.219, 1.326, 16.268], [4.994, 3.814, 19.845], [2.026, 6.572, 14.747], [10.189, 10.174, 16.779], [9.429, 10.052, 14.965], [2.025, 0.957, 19.722], [7.707, 6.936, 14.043], [9.78, 6.395, 13.37], [4.697, 2.367, 18.911], [9.684, 4.438, 13.934], [3.432, 8.762, 19.39], [3.064, 9.598, 14.721], [4.221, 0.44, 20.99], [6.123, 7.603, 18.974], [2.554, 5.364, 15.811], [5.653, 0.33, 14.907], [9.856, 0.508, 18.445], [1.941, 5.885, 17.419]]}, "structure_after_r2SCAN": {"cell_angstrom": [10.5, 10.5, 31.0], "elements": "O O O Si O O O Si Si Si O O O O Si O O O O O O O O O O Si Si O O O Si Si O Si O O Si O O O Si Si Si O Si O O Si O O O O O O O O Si O Si O O Si Si O Si O Si Si O Si O O O Hf O O Hf O O Hf O O O Hf O O Hf Hf Hf O O Hf Hf O O O Hf Hf O O O O O O O Hf O Hf Hf Hf O O O O O O O Hf O O Hf O O Hf O Hf O O O Hf Hf O Hf O O O O O O O O Hf Hf O O O O O Mo Mo Pa O Mo O O O O O Mo O Mo O O O Pa O O O O O O Mo O O O", "tags": "1001110110101101100000101001101011100010000010100111001000101100001101112212211111121222211122112122221221111212122211112211211111112121122221211111111111111111111111111111111", "positions_angstrom": [[7.507, 9.405, 13.189], [8.244, 7.063, 5.307], [1.873, 1.411, 7.126], [4.548, 4.477, 11.919], [0.471, 1.895, 13.459], [2.543, 6.368, 10.249], [1.326, 9.439, 7.395], [7.146, 6.03, 11.134], [9.691, 2.607, 9.722], [7.905, 9.722, 8.602], [6.617, 1.125, 12.114], [9.821, 8.393, 6.585], [6.508, 7.423, 11.754], [3.703, 4.122, 10.567], [4.308, 3.884, 6.515], [1.484, 0.042, 11.944], [5.632, 2.526, 10.286], [9.495, 9.501, 8.932], [7.973, 9.884, 5.391], [5.726, 4.216, 5.792], [7.394, 2.097, 5.659], [3.8, 10.243, 7.62], [9.251, 0.37, 12.173], [7.485, 3.846, 7.708], [7.342, 5.86, 9.494], [7.238, 3.66, 6.095], [0.405, 1.994, 6.875], [0.316, 2.18, 10.816], [8.628, 5.852, 11.708], [1.698, 5.361, 7.862], [6.722, 7.949, 13.31], [2.68, 9.256, 8.243], [3.737, 5.752, 12.524], [2.857, 9.892, 11.353], [8.373, 1.84, 10.242], [7.784, 0.582, 7.721], [1.443, 4.853, 6.331], [3.001, 4.612, 5.821], [4.65, 2.976, 12.641], [8.394, 4.509, 5.317], [8.338, 4.94, 8.566], [3.43, 1.327, 7.516], [1.965, 6.646, 8.801], [0.536, 7.417, 8.858], [9.073, 9.641, 13.472], [4.382, 4.26, 8.119], [9.367, 4.174, 9.567], [0.031, 8.687, 7.988], [7.431, 8.528, 7.564], [2.521, 9.728, 9.778], [4.089, 0.481, 11.592], [5.357, 8.264, 14.152], [0.649, 3.451, 6.238], [0.347, 5.81, 5.528], [7.33, 9.974, 10.117], [4.195, 2.248, 6.428], [9.213, 5.822, 5.843], [9.158, 5.789, 7.47], [5.167, 1.735, 11.672], [9.852, 1.128, 5.995], [3.066, 8.374, 11.936], [0.365, 1.169, 12.072], [8.248, 0.815, 6.168], [3.086, 7.684, 8.182], [8.273, 8.459, 6.148], [10.147, 2.132, 8.271], [2.633, 6.775, 11.816], [4.442, 3.281, 9.428], [3.798, 1.894, 8.988], [7.817, 0.652, 11.155], [10.006, 8.485, 12.926], [6.075, 4.905, 11.615], [9.151, 1.09, 23.449], [5.228, 9.927, 24.15], [6.216, 9.426, 22.065], [3.954, 2.784, 25.347], [5.427, 6.247, 23.837], [8.271, 1.798, 20.762], [9.572, 8.019, 22.795], [1.578, 4.489, 21.479], [4.382, 5.354, 15.97], [9.812, 6.19, 18.569], [5.471, 2.596, 21.64], [2.847, 7.81, 25.094], [9.572, 3.956, 16.788], [1.059, 4.46, 23.654], [5.321, 2.714, 23.807], [7.781, 1.047, 24.985], [0.389, 6.456, 23.637], [7.511, 0.618, 17.132], [0.572, 8.671, 19.215], [10.177, 1.468, 20.154], [2.607, 4.463, 24.957], [3.408, 9.765, 25.542], [8.922, 3.83, 23.064], [7.216, 6.913, 22.867], [10.488, 2.658, 23.914], [2.379, 0.688, 21.733], [6.026, 8.196, 24.639], [6.876, 6.035, 25.334], [3.813, 4.367, 23.312], [6.341, 4.433, 23.43], [10.302, 3.572, 20.227], [8.741, 9.568, 24.948], [1.152, 8.405, 24.184], [7.187, 9.296, 18.2], [1.235, 2.502, 22.049], [6.395, 0.852, 21.195], [8.633, 4.297, 21.102], [8.002, 7.669, 24.509], [4.978, 6.688, 21.477], [9.15, 2.717, 25.467], [1.229, 9.247, 16.862], [1.476, 2.793, 25.519], [1.577, 6.218, 25.398], [1.131, 0.801, 23.979], [2.202, 9.263, 21.921], [6.662, 7.67, 21.034], [7.373, 5.823, 16.972], [4.884, 5.186, 18.694], [10.238, 9.897, 23.386], [3.88, 7.837, 23.436], [0.061, 10.546, 21.496], [2.16, 7.824, 18.24], [6.164, 0.104, 25.725], [10.365, 2.906, 15.027], [3.809, 7.836, 16.782], [3.356, 4.126, 20.62], [8.218, 8.836, 20.054], [3.162, 7.632, 21.356], [5.514, 6.663, 17.289], [8.185, 6.277, 20.601], [7.913, 4.361, 24.832], [10.304, 5.634, 21.689], [6.444, 0.986, 23.42], [2.09, 6.306, 22.442], [6.05, 2.865, 16.295], [6.674, 2.8, 25.315], [9.306, 6.093, 24.845], [3.83, 0.988, 23.471], [4.032, 6.075, 25.356], [3.921, 0.33, 19.055], [2.706, 1.183, 25.118], [6.059, 0.05, 19.351], [9.932, 6.601, 15.794], [4.29, 10.407, 17.1], [1.723, 3.842, 15.454], [8.343, 2.109, 14.848], [9.152, 5.648, 17.015], [6.892, 1.518, 15.729], [9.948, 7.564, 20.376], [6.28, 8.451, 16.624], [4.545, 9.334, 15.585], [8.998, 8.916, 17.33], [1.171, 6.408, 12.346], [6.81, 4.121, 20.158], [1.908, 6.678, 19.988], [0.284, 1.307, 16.259], [5.013, 3.847, 19.884], [2.064, 6.556, 14.74], [10.235, 10.176, 16.8], [9.479, 10.028, 14.967], [2.067, 1.003, 19.755], [7.767, 6.968, 14.04], [9.823, 6.391, 13.376], [4.732, 2.393, 18.95], [9.751, 4.446, 13.967], [3.453, 8.801, 19.417], [3.129, 9.638, 14.753], [4.252, 0.457, 21.033], [6.145, 7.621, 19.001], [2.588, 5.382, 15.847], [5.721, 0.327, 14.949], [9.931, 0.53, 18.465], [1.941, 5.928, 17.434]]}, "run_times": ["melt and quench of 2 cells with the learned potential PET-MAD, 64 runs (175 atoms): 2,319 to 5,600 s each on 4 vCPUs (AMD EPYC, Intel Xeon).", "r²SCAN relaxation, 127 runs (175 atoms): 278 to 2,631 s each on 16 vCPUs (AMD EPYC, Intel Xeon).", "HSE06 single point, 4 runs (175 atoms): 526 to 1,227 s each on 16 vCPUs (AMD EPYC, Intel Xeon)."]}